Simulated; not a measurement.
{"material": "amorphous Hf₅₃Mg₄₇ oxide", "family": "amorphous high-κ oxides", "design": {"base": "Hf", "second": "Mg", "second_percent": 47, "third": null, "third_percent": 0, "fourth": null, "fourth_percent": 0, "nitrogen": 0}, "nominal_atomic_percent": {"Hf": 20.95, "Mg": 18.58, "O": 60.47}, "method": "One cell of this glass, which learned potentials quenched from the melt and DFT then relaxed. One cell's values scatter about the glass's. Springs kept the hot anions from pairing. So fast a quench leaves more disorder than a real glass has, and the composition may really crystallise or unmix. VASP then calculated the cells in r²SCAN+rVV10 at one k-point, without spin. A cell counts as relaxed if no force is over 0.15 eV/Å. A learned potential proposes how the ions follow a strain or a field, and directions in which it slides are pinned. That can leave one cell's modulus a fifth too high. The moduli are Voigt's averages, an upper bound. Neighbours are counted within 1.32 times the cation's usual distance to its three nearest anions, and their means are over the cations. The mean bond length averages each kind of bond's median. The formation energy is from the elements' crystals and molecules, whose runs had their own cutoff and k-meshes, with no correction. The electrons' responses are plain r²SCAN's. The spectrum is of independent electrons on a finer mesh, with the empty bands raised by HSE06's shift. Tauc's line is fitted where α is 30,000 to 200,000 per cm, and no gap is given where it ends well below the cells' lowest transitions. The index is at 633 nm, from ε∞ in a finite field, with that spectrum's dispersion.", "check_against_measurements": {"summary": "Against measurements on dense films and bulk glasses of oxides and oxynitrides, this method's mean error, and its root-mean-square error in a change, were: density 1% low and 5% (45 cases); Young's modulus 18% low and 21% (29 cases); index 1% high and 3% (34 cases); dielectric constant κ 3% low and 37% (76 cases); Tauc gap 13% low and 23% (31 cases, and 1 with no value). Over amorphous materials of all sorts, they were 1% high and 2% for 50 bond lengths, and 1% high and 13% for 53 coordination numbers. No formation energy or thermal conductivity was compared.", "properties": {"density": {"bar": "met", "least_change_taken_as_resolved": "12%"}, "Young's modulus": {"bar": "missed, with an error in a change of 21% (23% among films), against a bar of 11% and 64% for predicting no change", "least_change_taken_as_resolved": "26%"}, "refractive index": {"bar": "missed, with an error in a change of 4.1% among films, against a bar of 3.5% and 19% for predicting no change", "least_change_taken_as_resolved": "7%"}, "dielectric constant κ": {"bar": "missed, with an error in a change of 37% (45% among films), against a bar of 15% and 90% for predicting no change", "least_change_taken_as_resolved": "57%"}, "Tauc gap": {"bar": "missed, with an error in a change of 23%, against a bar of 9% and 39% for predicting no change", "least_change_taken_as_resolved": "26%"}, "mean bond length": {"bar": "missed, with an error in a change of 2.7% among films, against a bar of 2% and 22% for predicting no change", "least_change_taken_as_resolved": "4%"}, "mean coordination number": {"bar": "missed, with an error in a change of 13% (15% among films), against a bar of 10% and 69% for predicting no change", "least_change_taken_as_resolved": "17%"}}}, "atoms_in_the_cell": {"Hf": 21, "Mg": 19, "O": 61}, "density_g_per_cm3": 7.179, "youngs_modulus_gpa": 151.932, "mean_coordination": 5.8, "mean_bond_length_angstrom": 2.082, "formation_energy_ev_per_atom": -3.419, "static_dielectric_constant": 16.234, "refractive_index": 1.934, "tauc_gap_ev": 5.556, "bulk_modulus_gpa": 127.177, "shear_modulus_gpa": 58.395, "electronic_dielectric_constant": 3.645, "hse06_gap_between_levels_at_gamma_ev": 5.497, "failures": [], "structure_from_the_learned_potential": {"cubic_cell_side_angstrom": 10.644, "positions_angstrom": {"Hf": [[7.048, 7.813, 9.911], [4.992, 10.069, 0.924], [3.16, 5.352, 1.932], [5.168, 4.899, 4.523], [6.092, 4.758, 7.737], [2.297, 5.781, 7.289], [0.632, 5.196, 10.372], [10.573, 0.456, 2.76], [1.936, 0.401, 0.262], [6.943, 2.189, 5.814], [9.906, 10.296, 8.963], [0.097, 5.817, 4.704], [7.179, 9.719, 6.851], [8.118, 3.138, 3.128], [8.983, 5.768, 1.939], [1.839, 2.165, 7.943], [9.88, 4.422, 7.538], [6.025, 7.454, 2.372], [4.818, 1.438, 8.639], [10.275, 1.296, 5.709], [3.542, 0.09, 5.984]], "Mg": [[1.634, 8.305, 9.335], [7.759, 2.11, 8.779], [3.97, 6.519, 9.835], [7.714, 6.737, 5.094], [0.972, 9.209, 5.945], [4.757, 1.998, 2.83], [8.833, 8.977, 4.055], [0.025, 8.469, 1.417], [2.758, 7.255, 4.428], [3.069, 10.151, 3.145], [9.581, 2.608, 0.412], [4.414, 9.039, 8.993], [9.714, 7.567, 7.417], [4.866, 7.547, 6.674], [0.982, 3.248, 2.396], [5.862, 10.074, 3.972], [6.509, 4.721, 0.129], [3.491, 3.858, 9.977], [7.885, 0.127, 1.257]], "O": [[1.837, 4.149, 8.7], [5.939, 3.155, 9.289], [0.545, 2.007, 3.962], [7.294, 6.517, 1.015], [7.218, 0.275, 5.12], [5.084, 7.894, 10.576], [6.922, 9.055, 0.957], [0.875, 0.948, 9.175], [6.187, 6.121, 6.197], [8.42, 8.409, 6.032], [6.987, 8.337, 3.784], [9.289, 9.651, 2.214], [2.114, 4.001, 0.872], [5.484, 3.619, 6.132], [4.274, 0.775, 4.279], [1.509, 0.632, 6.388], [2.214, 6.517, 0.125], [6.974, 5.88, 9.171], [10.323, 10.166, 4.67], [4.609, 5.097, 0.506], [4.339, 6.521, 3.212], [6.505, 1.096, 7.492], [10.336, 4.305, 1.315], [6.299, 2.934, 3.925], [1.124, 7.219, 5.764], [5.263, 9.364, 5.879], [3.611, 2.071, 7.002], [8.896, 1.608, 2.202], [2.654, 9.231, 4.883], [1.636, 5.826, 3.303], [3.126, 9.535, 10.393], [3.139, 1.945, 9.694], [10.608, 2.588, 7.221], [3.147, 7.532, 8.183], [3.935, 3.894, 3.151], [6.804, 5.66, 3.55], [9.019, 0.373, 7.207], [4.628, 9.009, 2.633], [6.066, 8.387, 8.121], [8.535, 8.739, 8.865], [7.806, 3.967, 1.341], [9.223, 5.879, 6.226], [0.959, 4.649, 6.168], [4.168, 5.137, 8.357], [10.133, 6.742, 0.62], [6.133, 0.663, 2.104], [9.728, 3.95, 9.49], [0.424, 9.473, 10.455], [3.639, 6.038, 5.741], [7.88, 3.547, 7.366], [9.529, 7.092, 3.508], [0.622, 1.661, 1.231], [0.4, 8.996, 7.816], [5.643, 0.078, 9.806], [9.473, 4.539, 3.618], [3.523, 0.811, 1.595], [1.404, 9.861, 2.165], [0.301, 6.167, 8.412], [8.741, 2.498, 5.052], [8.702, 1.015, 10.108], [3.822, 10.434, 7.911]]}}, "structure_relaxed_by_dft": {"cubic_cell_side_angstrom": 10.625, "positions_angstrom": {"Hf": [[7.032, 7.797, 9.89], [4.967, 10.037, 0.92], [3.152, 5.364, 1.924], [5.16, 4.882, 4.503], [6.091, 4.746, 7.713], [2.289, 5.774, 7.271], [0.626, 5.177, 10.358], [10.549, 0.451, 2.756], [1.935, 0.406, 0.262], [6.914, 2.173, 5.797], [9.891, 10.285, 8.955], [0.095, 5.815, 4.692], [7.172, 9.697, 6.858], [8.101, 3.131, 3.131], [8.968, 5.753, 1.94], [1.848, 2.15, 7.926], [9.87, 4.418, 7.526], [6.021, 7.436, 2.359], [4.817, 1.426, 8.642], [10.265, 1.304, 5.701], [3.55, 0.094, 5.977]], "Mg": [[1.631, 8.281, 9.336], [7.766, 2.096, 8.75], [3.965, 6.499, 9.811], [7.696, 6.732, 5.085], [0.971, 9.2, 5.943], [4.748, 2.003, 2.814], [8.81, 8.961, 4.049], [0.025, 8.445, 1.425], [2.749, 7.248, 4.418], [3.067, 10.143, 3.148], [9.539, 2.609, 0.434], [4.394, 9.016, 8.97], [9.699, 7.553, 7.396], [4.854, 7.529, 6.656], [1.007, 3.226, 2.386], [5.85, 10.052, 3.964], [6.506, 4.702, 0.117], [3.487, 3.852, 9.961], [7.864, 0.123, 1.253]], "O": [[1.833, 4.136, 8.676], [5.935, 3.143, 9.276], [0.554, 2.006, 3.957], [7.289, 6.504, 1.002], [7.208, 0.265, 5.11], [5.073, 7.877, 10.554], [6.901, 9.024, 0.974], [0.871, 0.95, 9.157], [6.166, 6.108, 6.171], [8.414, 8.4, 6.02], [6.968, 8.32, 3.783], [9.266, 9.628, 2.209], [2.114, 4.001, 0.86], [5.469, 3.618, 6.119], [4.284, 0.785, 4.27], [1.514, 0.637, 6.377], [2.207, 6.511, 0.109], [6.981, 5.872, 9.143], [10.292, 10.153, 4.67], [4.614, 5.093, 0.504], [4.339, 6.505, 3.209], [6.487, 1.081, 7.479], [10.325, 4.291, 1.327], [6.276, 2.939, 3.909], [1.12, 7.212, 5.763], [5.253, 9.355, 5.883], [3.642, 2.061, 6.998], [8.875, 1.6, 2.207], [2.649, 9.221, 4.88], [1.626, 5.871, 3.277], [3.119, 9.508, 10.386], [3.135, 1.94, 9.689], [10.601, 2.59, 7.209], [3.135, 7.517, 8.169], [3.905, 3.889, 3.139], [6.81, 5.638, 3.529], [8.993, 0.408, 7.209], [4.611, 8.986, 2.636], [6.046, 8.354, 8.101], [8.492, 8.754, 8.833], [7.811, 3.952, 1.328], [9.199, 5.87, 6.215], [0.954, 4.64, 6.148], [4.167, 5.126, 8.341], [10.109, 6.727, 0.608], [6.118, 0.67, 2.087], [9.712, 3.933, 9.48], [0.419, 9.455, 10.445], [3.624, 6.019, 5.718], [7.861, 3.534, 7.345], [9.512, 7.09, 3.497], [0.613, 1.653, 1.22], [0.395, 8.982, 7.808], [5.638, 0.036, 9.775], [9.463, 4.533, 3.62], [3.513, 0.818, 1.595], [1.409, 9.841, 2.166], [0.299, 6.152, 8.394], [8.718, 2.484, 5.038], [8.681, 1.007, 10.102], [3.778, 10.419, 7.916]]}}, "run_times": ["melt and quench on the learned potential PET-MAD-S 1.6 (with VASP's single points, to correct its pressure), 6 runs (99 to 101 atoms): 4,007 to 9,960 s each on 4 vCPUs (AMD EPYC, Intel Xeon).", "r²SCAN+rVV10 relaxation in VASP, 6 runs (99 to 101 atoms): 254 to 667 s each on 16 vCPUs (AMD EPYC, Intel Xeon).", "r²SCAN response to a field in VASP, 4 runs (99 to 101 atoms): 971 to 1,670 s each on 16 vCPUs (AMD EPYC).", "r²SCAN+rVV10 force constants in VASP, 4 runs (99 to 101 atoms): 650 to 1,097 s each on 16 vCPUs (AMD EPYC, Intel Xeon).", "r²SCAN+rVV10 elastic constants in VASP, 6 runs (99 to 101 atoms): 753 to 2,089 s each on 16 vCPUs (AMD EPYC, Intel Xeon).", "HSE06 levels in VASP, 4 runs (99 to 101 atoms): 145 to 218 s each on 16 vCPUs (AMD EPYC, Intel Xeon).", "r²SCAN optical spectrum in VASP, 4 runs (99 to 101 atoms): 439 to 863 s each on 16 vCPUs (AMD EPYC, Intel Xeon)."]}